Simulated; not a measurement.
{"formula": "Ca2N", "space_group": "R-3m", "property": "the elastic constants, and the bulk, shear and Young's moduli, in a hybrid", "method": {"name": "small strains in a hybrid, starting from the crystal as relaxed in HSEsol", "program": "dft", "run_in": "HSEsol", "as_run": ["The DFT code strained the relaxed crystal in HSEsol. Its stresses are corrected for a coarse k-mesh by runs of r²SCAN. r²SCAN has next to no gap there, so a second coarse mesh checks that correction."], "by_quantity": ["bulk modulus: HSEsol, Hill's mean"], "in_general": "The crystal is strained slightly along each independent direction, in the hybrid that relaxed it and its own magnetic order. Each cell's atoms are relaxed on a coarse k-mesh, and r²SCAN's change of stress on a fine one corrects for that, except in a magnetic or correlated insulator, or where a strain nearly closes r²SCAN's gap. The moduli are Hill's means at 0 K. The DFT code relaxes the crystal and each strained cell's atoms, and gives the stresses. Our own scripts combine them and fit the constants.", "caveats": ["Those differ slightly, which adds to the error of any difference between the runs, and can by itself fail a check."]}, "caution": "Some of these results are doubtful; see the notes after them.", "structure": {"cell": {"a": 3.565, "c": 19.198}, "sites": [["Ca", "6c", 0, 0, 0.2691], ["N", "3a", 0, 0, 0]], "relaxed_in": "HSEsol", "starting_structure": "a measured one from the Crystallography Open Database"}, "values": {"bulk_modulus_in_GPa": 38, "shear_modulus_in_GPa": 16, "Young's_modulus_in_GPa": 43}, "notes_on_the_results": {"notes": ["The DFT code strained the relaxed crystal in HSEsol. Its stresses are corrected for a coarse k-mesh by runs of r²SCAN. r²SCAN has next to no gap there, so a second coarse mesh checks that correction.", "Elastic constants in GPa (atoms relaxed under strains of about 2%, x along a and y in the plane of a and b): C₁₁ = 112, C₁₂ = 30.4, C₁₃ = 5.1, C₃₃ = 58.9, C₄₄ = 3.2, C₁₄ = −1.4.", "A polycrystal, by Hill's mean: bulk modulus 37.6 GPa, shear modulus 16.3 GPa, Young's modulus 42.7 GPa, Poisson's ratio 0.31. The crystal is so anisotropic that the mean is only a rough guide, since Reuss's and Voigt's bounds put the shear modulus between 7.0 and 25.6 GPa.", "With 500 k-points on the coarse mesh in place of 432, the bulk and shear moduli are 37.6 and 16.3 GPa, and single strains' stiffnesses move by up to 1%.", "Held at HSEsol's lattice and not its own, and with its atoms relaxed, r²SCAN gives a bulk modulus of 39.4 GPa and a shear modulus of 16.1 GPa."], "on_the_method": {"caveats": ["With 500 k-points on the coarse mesh in place of 432, the bulk and shear moduli are 37.6 and 16.3 GPa, and single strains' stiffnesses move by up to 1%."]}}, "run_times": {"this_calculation": ["r²SCAN relaxation in a fixed cell for the elastic constants, 5 runs (3 atoms, 21×21×21 k-mesh): from 28 s (4 steps) to 58 s (5 steps) on 16 vCPUs (AMD EPYC), summing to 3.7 min.", "HSEsol relaxation in a fixed cell for the elastic constants, 4 runs (3 atoms, 432 k-points, 3 steps): 83 to 92 s each on 16 vCPUs (AMD EPYC), summing to 5.9 min.", "r²SCAN single point for the elastic constants, 8 runs (3 atoms): from 5 s (432 k-points) to 5 s (500 k-points) on 4 vCPUs (AMD EPYC), summing to 40 s.", "r²SCAN single point for the elastic constants, 4 runs (3 atoms, 21×21×21 k-mesh): 10 to 15 s each on 16 vCPUs (AMD EPYC), summing to 51 s.", "HSEsol single point for the elastic constants, 4 runs (3 atoms, 500 k-points): 31 to 42 s each on 16 vCPUs (AMD EPYC), summing to 2.3 min.", "Together these used 3.4 vCPU-hours."]}}